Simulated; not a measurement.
{"formula": "Rb4Ge(P2Se6)2", "space_group": "Pca2_1", "property": "relaxed structure and ground state", "method": {"name": "BEEF-vdW", "program": "VASP 6.6.1", "in_general": "The crystal is relaxed with density functional theory in VASP, a plane-wave PAW code, using BEEF-vdW, a nonlocal van der Waals functional that was trained on molecules, solids and surfaces, with spin. DFT starts from a learned potential's guess (PET-MAD or PET-OMat) where that lies near the starting structure, and from the starting structure too where the guess goes far. A few collinear magnetic orders are tried wherever a moment survives, and the relaxation keeps the starting symmetry unless such an order lowers it. All this is at 0 K, for perfectly ordered crystals, without zero-point energy, spin–orbit coupling or a Hubbard U. VASP gives the energies, forces and stresses, and our own optimiser moves the atoms and the cell, with the stress corrected for the finite cutoff."}, "values": {"volume_Å3_per_atom": 33.82, "density_g_per_cm3": 3.47, "formation_energy_eV_per_atom": -0.572, "band_gap_eV": 1.37, "least_direct_gap_eV": 1.37, "magnetic_order": "none"}, "structure": {"cell": {"a": 14.82, "b": 7.635, "c": 25.11}, "sites": [["Rb", "4a", 0.0333, 0.2049, 0], ["Rb", "4a", 0.1257, 0.3107, 0.3993], ["Rb", "4a", 0.1654, 0.7039, 0.1224], ["Rb", "4a", 0.1746, 0.6873, 0.774], ["Ge", "4a", 0.0791, 0.1598, 0.6929], ["P", "4a", 0.0495, 0.7471, 0.3037], ["P", "4a", 0.0922, 0.1971, 0.8393], ["P", "4a", 0.106, 0.3583, 0.5616], ["P", "4a", 0.2091, 0.1372, 0.5767], ["Se", "4a", 0.011, 0.7351, 0.0182], ["Se", "4a", 0.0548, 0.9553, 0.2353], ["Se", "4a", 0.0593, 0.4885, 0.268], ["Se", "4a", 0.065, 0.4415, 0.6483], ["Se", "4a", 0.0907, 0.9457, 0.878], ["Se", "4a", 0.1162, 0.9432, 0.6265], ["Se", "4a", 0.1303, 0.4226, 0.8867], ["Se", "4a", 0.1475, 0.8163, 0.3632], ["Se", "4a", 0.181, 0.2249, 0.1269], ["Se", "4a", 0.1768, 0.5775, 0.5264], ["Se", "4a", 0.1881, 0.1975, 0.7637], ["Se", "4a", 0.24, 0.0172, 0.5015]], "relaxed_in": "BEEF-vdW", "starting_structure": "a measured one from the Crystallography Open Database", "before_relaxation": {"space_group": "Pca2_1", "cell": {"a": 14.188, "b": 7.357, "c": 24.291}, "sites": [["Rb", "4a", 0.0294, 0.2111, 0], ["Rb", "4a", 0.1237, 0.3074, 0.3995], ["Rb", "4a", 0.1662, 0.6952, 0.1264], ["Rb", "4a", 0.1766, 0.6883, 0.7736], ["Ge", "4a", 0.08, 0.1574, 0.6939], ["P", "4a", 0.0488, 0.7488, 0.3057], ["P", "4a", 0.096, 0.1982, 0.841], ["P", "4a", 0.108, 0.3542, 0.5614], ["P", "4a", 0.2109, 0.1284, 0.5774], ["Se", "4a", 0.0144, 0.7388, 0.0187], ["Se", "4a", 0.0558, 0.9624, 0.2372], ["Se", "4a", 0.0603, 0.4869, 0.2678], ["Se", "4a", 0.0669, 0.4436, 0.649], ["Se", "4a", 0.0948, 0.941, 0.881], ["Se", "4a", 0.1139, 0.9334, 0.6271], ["Se", "4a", 0.1322, 0.4314, 0.8887], ["Se", "4a", 0.1488, 0.8162, 0.3677], ["Se", "4a", 0.1784, 0.2152, 0.1311], ["Se", "4a", 0.1843, 0.5721, 0.5247], ["Se", "4a", 0.1934, 0.1947, 0.7644], ["Se", "4a", 0.2451, 0.0124, 0.5003]]}}, "measured": ["The calculation began from the structure of COD 4119042 (Morris et al., Journal of the American Chemical Society, 2012, doi:10.1021/ja309386e)."], "notes_on_the_results": {"notes": ["Relaxed Rb₄Ge(P₂Se₆)₂: space group Pca2_1, 84 atoms in the primitive cell, 33.82 Å³ per atom, 3.47 g/cm³", "Neighbours: Rb1 has 8 Se at 3.59 to 4.09 Å [2 more Se at 4.36 to 4.39 Å]. Rb2 and Rb4 have 9 Se at 3.50 to 4.32 Å [1 more Se at 4.47 Å]. Rb3 has 7 Se at 3.48 to 3.99 Å [1 more Se at 4.11 Å]. Ge has 4 Se (1 at 2.41, 2 at 2.42 and 1 at 2.43 Å) [GeSe₄ tetrahedron, angles 104 to 117°]. P1, P2, P3 and P4 have 3 Se at 2.15 to 2.38 Å and 1 P at 2.31 to 2.32 Å. Se1 and Se7 have 1 P at 2.17 Å and 4 Rb (3 at 3.48 to 3.73 and 1 at 4.09 to 4.32 Å). Se2 has 1 P at 2.34 Å, 1 Ge at 2.42 Å (P–Se–Ge 93°) and 1 Rb at 3.80 Å. Se3 has 1 P at 2.17 Å and 4 Rb (2 at 3.70 to 3.72 and 2 at 4.23 to 4.31 Å). Se4 and Se11 have 1 P at 2.35 to 2.37 Å, 1 Ge at 2.42 to 2.43 Å (P–Se–Ge 99 to 101°) and 2 Rb at 3.65 to 4.01 Å. Se5, Se8, Se9 and Se10 have 1 P at 2.15 to 2.17 Å and 3 Rb at 3.50 to 3.99 Å. Se6 has 1 P at 2.38 Å, 1 Ge at 2.41 Å (P–Se–Ge 94°) and 3 Rb (1 at 3.72, 1 at 4.03 and 1 at 4.28 Å). Se12 has 1 P at 2.15 Å and 2 Rb at 3.65 and 3.81 Å. The shortest Rb–P distance is 3.97 Å.", "DFT ends in this structure both from the starting structure and from a learned potential's guess.", "Formation energy: −0.572 eV per atom, from bcc Rb (space group Im-3m), Ge (space group Fd-3m), black P (space group Cmce; measured enthalpies usually start from red P or else from white P, which lies higher) and trigonal Se (space group P3_121).", "Magnetism: no moments survive from a start with parallel spins.", "Band gap (BEEF-vdW): 1.37 eV, direct, at Γ."]}, "run_times": {"this_calculation": ["The learned potential PET-MAD, first guess at the structure, which DFT may not use (84 atoms): 20 s on 4 vCPUs (AMD EPYC).", "VASP, BEEF-vdW single point, 3 runs (84 atoms): from 25 min to 73 min (both of those: 4 k-points, spin-polarised, light settings) on 32 vCPUs, summing to 2.3 h.", "The learned potential PET-OMat, finite-difference Hessian to precondition DFT's relaxation, 2 runs (84 atoms): 25 to 36 s each on 4 vCPUs (AMD EPYC).", "VASP, BEEF-vdW relaxation, 2 runs (84 atoms, 4 k-points): 3.7 h (6 steps) and 6.7 h (7 steps) on 32 vCPUs (AMD EPYC).", "VASP, BEEF-vdW single point with band energies (84 atoms, 6 k-points, bands at 63 k-points): 4.1 h on 32 vCPUs (AMD EPYC).", "Together these used 540 vCPU-hours."]}}